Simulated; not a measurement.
{"formula": "Sc2Se3", "space_group": "C2/m", "property": "band gap", "method": {"name": "HSE06, without phonons or spin–orbit coupling, but for the values that name the coupling", "program": "dft", "known_error": "In our tests on 150 semiconductors to which it gave 1 to 4 eV, HSE06 missed the measured gap by 0.3 eV on average, and was up to about 1 eV too narrow in ionic ones."}, "notes": ["The change that spin–orbit coupling makes to the gap is from HSE06 made self-consistent with it.", "In our tests on 16 gaps under 4 eV, HSE06 with the coupling was 0.2 eV narrower than measured on average, and it can be 1 eV narrower in an ionic crystal.", "Coordinates of k are in the reciprocal axes of the conventional cell."], "values": {"band_gap_eV": 1.4, "gap_type": "indirect", "valence_top_at": "Γ", "conduction_bottom_at": "zone-boundary point k = (0, 1, 0)", "least_direct_gap_eV": 2.16, "least_direct_gap_at": "zone-boundary point k = (0, 1, 0)", "band_gap_with_spin_orbit_eV": 1.24, "least_direct_gap_with_spin_orbit_eV": 2.14}, "measured": ["Measured on Sc2Se3 (Fddd): band gap 2.13 eV."], "structure": {"cell": {"a": 6.67, "b": 11.542, "c": 6.667, "beta": 109.57}, "sites": [["Sc", "2a", 0, 0, 0], ["Sc", "2d", 0, 0.5, 0.5], ["Sc", "4g", 0, 0.3339, 0], ["Se", "4i", 0.2565, 0, 0.7515], ["Se", "8j", 0.2486, 0.3362, 0.7553]], "relaxed_in": "r²SCAN", "starting_structure": "a calculated one from the Alexandria database"}, "ground_state": {"method": "r²SCAN", "program": "dft", "energy_above_hull_meV_per_atom": 0, "band_gap_eV": 0.93, "magnetic_order": "none"}, "run_times": {"this_property": ["HSE06 single point (10 atoms, 4×4×4 k-mesh): 47 s on 16 vCPUs (AMD EPYC).", "r²SCAN+SOC single point with band energies (10 atoms, 60 k-points, with a search for the band edges): 3.7 min on 16 vCPUs (AMD EPYC).", "HSE06 single point with band energies (10 atoms, 3×3×3 k-mesh, bands at 2 k-points): 26 s on 16 vCPUs (AMD EPYC).", "HSE06+SOC single point with band energies (10 atoms, 3×3×3 k-mesh, bands at 1 k-point): 3.0 min on 16 vCPUs (AMD EPYC).", "Together these used 2.1 vCPU-hours."]}}